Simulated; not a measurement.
{"material": "amorphous SiO₂/largely crystalline HfO₂ with an oxide layer of 75% Y and 25% Ti", "family": "dipole layers between amorphous silica and largely crystalline hafnia", "design": {"dopant": "Ti", "codopant": "Y", "share": 75}, "added_cations_1e14_per_cm2": {"Ti": 1.81, "Y": 5.44}, "method": "Learned potentials made this structure. NEP89 quenched the two films, and PET-MAD relaxed them, and then, with every mass set to 25 u, melted the middle of the stack at 5000 K, held it at 3200 K for 4.5 ps, cooled it to 1400 K in 9 ps and then to 100 K, and relaxed it. r²SCAN at 500 eV (PAW, Γ point, dipole correction) then relaxed it for up to 12 steps, towards 0.12 eV/Å. Atoms tagged 0 stayed where the potentials put them, and those tagged 2 moved as one body. The undoped stacks' and crystalline oxides' values were calculated beforehand in the DFT code, with the same PAW files. A threshold shift is the vacuum step of a blank, which is the same stack with a layer of HfO₂, less this stack's.", "check_against_measurements": "This method missed its check: for six elements, differences between mean shifts were 0.32 V off, where 0.25 was allowed and predicting no change gives 0.44. That supports a large change's direction, and not its size. The other quantities are unchecked. Measured with Ti alone, in other stacks: about +0.25 V for 1 nm of its oxide (Maeng et al., Applied Physics Letters 96, 082905, 2010). Measured with Y alone, in other stacks: −0.14 V for 0.1 nm of its oxide, and −0.22 V for 0.7 nm (Zheng et al., IEEE Transactions on Electron Devices, 2022).", "limits": "There is no silicon channel, gate metal or fixed charge, and the layer was put at the interface by hand. The potentials have no explicit long-range electrostatics. PET-MAD's energies favour large dipoles more than r²SCAN's do, so it probably exaggerates differences between layers. The slab's free faces can set its gap. The melt's height is fixed by an assumed volume for each oxide, which the added thickness mostly repeats.", "note": "This is one small glass. Its step scatters from glass to glass by 0.6 to 1.2 V, depending on the layer, so only the mean of many is a prediction. A state's shares are as the DFT code divides it among the atoms, and another division would give other shares.", "zero_of_the_shifts": "The blank only adds HfO₂ to HfO₂, which should shift nothing, yet its vacuum step lies 0.26 ± 0.05 V from that of the stack with no layer, for an unknown cause. So the zero of these shifts is unsure by about that much, and those from the blank were mostly more negative than the measured ones. This layer's mean shift is negative from the blank and positive from the stack with no layer, so the calculation doesn't show which way it moves a threshold.", "threshold_shift_of_all_cells_V": {"mean": -0.217, "standard_error": 0.07, "cells": 128, "mean_from_the_stack_with_no_layer": 0.047}, "r2SCAN": {"vacuum_step_hafnia_less_silica_eV": -1.367, "slab_gap_eV": 3.265, "highest_filled_state_shares": {"O": 0.92, "Si": 0.0, "Hf": 0.04, "Y": 0.04, "Ti": 0.0}, "lowest_empty_state_shares": {"O": 0.23, "Si": 0.0, "Hf": 0.07, "Y": 0.01, "Ti": 0.7}, "threshold_shift_V": -0.491, "largest_force_left_eV_per_angstrom": 0.073, "dopants": {"Ti": {"effective_coordination_number": 4.0, "oxygen_bond_angstrom": 1.846, "share_of_its_oxygens_on_Si": 0.11, "share_of_its_oxygens_on_Hf": 0.78}, "Y": {"effective_coordination_number": 5.85, "oxygen_bond_angstrom": 2.292, "share_of_its_oxygens_on_Si": 0.37, "share_of_its_oxygens_on_Hf": 0.7}}, "Si_O_Si_bridges": 43, "oxygens_on_one_Si": 10, "O_O_bonds": 0}, "structure_from_the_learned_potentials": {"cell_angstrom": [10.5, 10.5, 29.0], "elements": "O O Si O Si O O O O O Si Si O O O O O O O Si O O Si O O O O O Si O O O O Si O Si O Si O O Si O O O Si O O O Si O Si Si Si Si Si O O O O O O O O O Si Si Si Si O Si O Si Hf O O O Hf Hf O O O O O O Hf Hf O O O O O O O O O O O O O O O Hf Hf O O Hf Hf O O Hf Hf O O O Hf O O Hf Hf Hf O Hf O O O O O Hf O O Hf Hf O Hf O O O O Hf Hf O O Hf Hf O O O Y O O Y O Ti O Y O O O O O O Y Ti Y Y", "tags": "000100110111100000111011001101010000010101100100101111111100111110000000112212212121222121111221222222112111122221221122112121122211211112121112111111111111111111111", "positions_angstrom": [[3.497, 2.172, 6.157], [4.709, 10.22, 8.484], [0.591, 2.062, 8.519], [7.434, 2.578, 9.2], [2.102, 1.363, 6.167], [1.678, 7.81, 5.059], [0.782, 2.119, 10.103], [2.887, 3.725, 10.294], [9.574, 1.588, 8.175], [8.653, 0.646, 10.495], [6.853, 4.004, 9.629], [9.34, 5.26, 11.239], [5.559, 3.944, 10.678], [1.025, 2.388, 5.502], [9.637, 4.157, 6.25], [4.038, 8.484, 5.711], [7.383, 0.137, 8.126], [5.687, 0.768, 6.317], [4.745, 8.566, 10.673], [4.035, 4.657, 10.945], [10.241, 5.921, 10.07], [10.448, 8.305, 8.792], [4.636, 1.006, 9.507], [7.979, 4.698, 10.577], [1.365, 6.654, 7.44], [8.922, 6.267, 7.871], [8.252, 7.634, 10.078], [2.343, 7.911, 9.708], [2.509, 8.99, 5.817], [10.294, 0.841, 12.689], [2.26, 10.498, 5.292], [3.178, 1.135, 10.235], [4.19, 7.248, 8.088], [8.236, 1.189, 8.994], [9.948, 6.637, 5.524], [6.011, 10.142, 7.458], [7.526, 5.428, 5.83], [3.948, 7.575, 9.708], [5.747, 3.474, 6.232], [7.669, 0.264, 13.022], [4.978, 2.168, 6.772], [9.029, 6.458, 12.295], [9.994, 4.176, 12.234], [4.911, 2.234, 8.415], [9.001, 5.64, 6.379], [7.021, 7.969, 12.491], [5.216, 6.1, 6.192], [1.629, 1.094, 7.716], [9.298, 3.683, 13.62], [0.963, 3.523, 7.879], [6.441, 7.282, 13.919], [9.47, 7.056, 9.144], [8.966, 0.178, 12.026], [2.235, 2.33, 10.776], [8.434, 7.819, 11.688], [4.111, 6.08, 10.296], [5.3, 8.417, 14.185], [1.976, 2.304, 12.366], [6.573, 4.87, 8.285], [2.074, 9.091, 7.37], [9.349, 9.094, 11.961], [5.674, 0.889, 10.713], [0.064, 2.789, 14.29], [0.906, 5.16, 16.054], [0.973, 1.634, 13.456], [6.244, 4.941, 6.678], [4.938, 7.596, 6.72], [1.471, 7.997, 8.365], [6.199, 8.6, 6.992], [1.042, 6.544, 5.841], [1.518, 5.007, 5.557], [0.704, 3.779, 6.277], [9.836, 9.071, 19.79], [9.867, 0.066, 18.291], [6.368, 6.491, 22.126], [9.868, 3.968, 21.936], [6.565, 3.751, 19.621], [8.118, 5.376, 22.418], [8.113, 9.255, 23.871], [8.133, 10.325, 20.216], [6.368, 3.966, 21.934], [8.155, 5.113, 20.272], [2.867, 6.49, 22.127], [6.024, 2.16, 18.577], [4.617, 5.376, 22.418], [1.116, 0.128, 22.403], [8.121, 6.816, 23.938], [4.538, 7.602, 20.276], [9.867, 1.247, 22.118], [4.629, 10.369, 20.292], [9.734, 4.755, 18.094], [7.417, 10.485, 16.006], [4.719, 4.645, 20.054], [4.615, 9.256, 23.875], [4.617, 6.815, 23.941], [1.106, 5.128, 20.21], [6.364, 9.219, 21.922], [4.616, 4.002, 23.887], [9.868, 6.493, 22.116], [4.615, 1.56, 23.932], [9.868, 9.222, 21.92], [6.368, 7.965, 23.508], [7.267, 1.504, 14.813], [4.519, 0.529, 16.298], [2.867, 9.216, 21.921], [6.865, 5.154, 15.867], [9.905, 3.843, 19.896], [1.218, 7.926, 19.666], [8.488, 2.257, 16.471], [1.116, 5.376, 22.416], [9.868, 7.964, 23.503], [1.118, 4.002, 23.888], [1.117, 1.559, 23.934], [4.575, 8.866, 18.234], [2.867, 7.965, 23.508], [2.866, 1.243, 22.116], [5.077, 5.833, 16.243], [4.549, 0.634, 18.339], [9.867, 2.709, 23.516], [6.367, 2.709, 23.514], [2.6, 10.223, 18.244], [1.223, 1.068, 18.613], [8.116, 4.002, 23.89], [6.949, 4.948, 17.993], [2.865, 3.966, 21.932], [6.659, 7.466, 18.203], [2.794, 7.039, 17.153], [4.615, 0.127, 22.402], [1.112, 6.815, 23.938], [6.367, 1.243, 22.12], [8.03, 1.011, 18.125], [2.761, 3.782, 19.784], [8.117, 1.56, 23.936], [2.947, 8.902, 19.798], [1.039, 10.355, 20.33], [5.266, 1.275, 13.769], [0.857, 2.305, 17.103], [1.116, 9.255, 23.874], [10.172, 3.658, 16.408], [8.117, 0.13, 22.402], [8.061, 7.763, 20.242], [3.22, 2.052, 18.942], [6.218, 8.857, 19.829], [2.867, 2.709, 23.512], [3.603, 3.144, 15.076], [6.514, 10.202, 18.277], [7.295, 7.241, 15.325], [1.012, 6.351, 18.097], [2.869, 4.736, 18.087], [8.892, 4.611, 14.9], [4.546, 6.405, 18.345], [6.337, 3.331, 15.25], [8.142, 6.565, 18.866], [8.393, 2.569, 19.461], [3.008, 5.183, 15.816], [0.949, 2.593, 19.937], [7.998, 2.81, 13.263], [6.253, 5.67, 13.738], [3.896, 4.616, 12.533], [9.547, 7.534, 18.255], [1.992, 0.846, 14.426], [5.602, 9.845, 12.212], [3.733, 1.427, 14.913], [5.968, 8.897, 16.404], [5.64, 3.612, 13.144]]}, "structure_after_r2SCAN": {"cell_angstrom": [10.5, 10.5, 29.0], "elements": "O O Si O Si O O O O O Si Si O O O O O O O Si O O Si O O O O O Si O O O O Si O Si O Si O O Si O O O Si O O O Si O Si Si Si Si Si O O O O O O O O O Si Si Si Si O Si O Si Hf O O O Hf Hf O O O O O O Hf Hf O O O O O O O O O O O O O O O Hf Hf O O Hf Hf O O Hf Hf O O O Hf O O Hf Hf Hf O Hf O O O O O Hf O O Hf Hf O Hf O O O O Hf Hf O O Hf Hf O O O Y O O Y O Ti O Y O O O O O O Y Ti Y Y", "tags": "000100110111100000111011001101010000010101100100101111111100111110000000112212212121222121111221222222112111122221221122112121122211211112121112111111111111111111111", "positions_angstrom": [[3.497, 2.172, 6.157], [4.709, 10.22, 8.484], [0.591, 2.062, 8.519], [7.428, 2.559, 9.235], [2.102, 1.363, 6.167], [1.678, 7.81, 5.059], [0.808, 2.154, 10.093], [2.939, 3.753, 10.305], [9.574, 1.588, 8.175], [8.678, 0.528, 10.429], [6.875, 4.008, 9.624], [9.445, 5.159, 11.156], [5.583, 3.954, 10.674], [1.025, 2.388, 5.502], [9.637, 4.157, 6.25], [4.038, 8.484, 5.711], [7.383, 0.137, 8.126], [5.687, 0.768, 6.317], [4.784, 8.558, 10.614], [4.081, 4.678, 10.979], [10.326, 5.867, 9.996], [10.448, 8.305, 8.792], [4.656, 1.002, 9.503], [8.043, 4.676, 10.522], [1.365, 6.654, 7.44], [8.922, 6.267, 7.871], [8.275, 7.514, 10.059], [2.346, 7.905, 9.706], [2.509, 8.99, 5.817], [10.529, 0.602, 12.398], [2.26, 10.498, 5.292], [3.183, 1.138, 10.171], [4.19, 7.248, 8.088], [8.236, 1.189, 8.994], [9.948, 6.637, 5.524], [6.011, 10.142, 7.458], [7.526, 5.428, 5.83], [3.947, 7.567, 9.694], [5.747, 3.474, 6.232], [7.886, 0.046, 12.953], [4.978, 2.168, 6.772], [9.19, 6.326, 12.259], [10.104, 4.013, 12.074], [4.911, 2.234, 8.415], [9.001, 5.64, 6.379], [7.129, 7.794, 12.418], [5.216, 6.1, 6.192], [1.629, 1.094, 7.716], [9.357, 3.433, 13.396], [0.963, 3.523, 7.879], [6.508, 6.955, 13.737], [9.515, 7.02, 9.126], [9.124, -0.004, 11.893], [2.28, 2.346, 10.721], [8.546, 7.663, 11.652], [4.12, 6.1, 10.337], [5.317, 8.035, 14.016], [2.092, 2.274, 12.314], [6.573, 4.87, 8.285], [2.074, 9.091, 7.37], [9.5, 8.917, 11.834], [5.676, 0.884, 10.729], [0.08, 2.456, 14.049], [1.197, 4.662, 15.568], [1.113, 1.403, 13.266], [6.244, 4.941, 6.678], [4.938, 7.596, 6.72], [1.471, 7.997, 8.365], [6.199, 8.6, 6.992], [1.042, 6.544, 5.841], [1.518, 5.007, 5.557], [0.704, 3.779, 6.277], [9.982, 8.682, 19.47], [10.021, -0.333, 17.98], [6.491, 6.06, 21.833], [9.991, 3.537, 21.643], [6.702, 3.386, 19.335], [8.241, 4.945, 22.125], [8.237, 8.824, 23.579], [8.353, 9.993, 19.905], [6.491, 3.536, 21.641], [8.29, 4.748, 19.971], [2.991, 6.06, 21.835], [6.186, 1.77, 18.318], [4.74, 4.946, 22.125], [1.239, -0.303, 22.111], [8.244, 6.385, 23.645], [4.609, 7.166, 19.957], [9.99, 0.817, 21.825], [4.73, 9.946, 20.013], [10.002, 4.371, 17.747], [7.456, 10.204, 15.882], [4.856, 4.241, 19.734], [4.738, 8.825, 23.583], [4.741, 6.384, 23.648], [1.183, 4.745, 20.013], [6.488, 8.788, 21.63], [4.739, 3.571, 23.594], [9.991, 6.063, 21.823], [4.738, 1.129, 23.64], [9.991, 8.791, 21.628], [6.491, 7.535, 23.216], [7.518, 1.244, 14.712], [4.628, 0.226, 16.09], [2.991, 8.786, 21.629], [7.029, 4.818, 15.657], [10.055, 3.525, 19.598], [1.383, 7.518, 19.168], [8.744, 1.875, 16.235], [1.24, 4.945, 22.124], [9.991, 7.533, 23.21], [1.241, 3.571, 23.596], [1.24, 1.129, 23.642], [4.609, 8.415, 17.916], [2.991, 7.534, 23.216], [2.99, 0.812, 21.824], [5.16, 5.303, 15.906], [4.665, 0.312, 18.113], [9.991, 2.279, 23.223], [6.49, 2.278, 23.221], [2.751, 9.894, 17.987], [1.337, 0.701, 18.297], [8.239, 3.571, 23.598], [7.137, 4.555, 17.703], [2.989, 3.536, 21.64], [6.722, 7.047, 17.907], [2.919, 6.665, 16.427], [4.739, -0.304, 22.109], [1.236, 6.384, 23.645], [6.49, 0.812, 21.827], [8.136, 0.588, 17.973], [2.86, 3.456, 19.515], [8.24, 1.129, 23.644], [3.035, 8.532, 19.511], [1.176, 9.914, 20.028], [5.352, 0.954, 13.599], [1.11, 1.843, 16.706], [1.239, 8.824, 23.582], [10.428, 3.245, 16.117], [8.24, -0.301, 22.11], [8.162, 7.408, 19.948], [3.361, 1.761, 18.618], [6.234, 8.363, 19.558], [2.99, 2.278, 23.219], [3.842, 2.908, 14.709], [6.581, 9.78, 18.109], [7.358, 6.927, 15.143], [1.169, 6.024, 17.501], [2.838, 4.606, 17.973], [9.012, 4.311, 14.722], [4.526, 6.014, 17.898], [6.516, 2.978, 15.072], [8.24, 6.221, 18.579], [8.539, 2.223, 19.172], [3.184, 5.125, 14.905], [1.052, 2.218, 19.59], [8.05, 2.601, 13.001], [6.426, 5.351, 13.478], [3.943, 4.619, 12.577], [9.631, 7.164, 17.929], [2.131, 0.578, 14.192], [5.734, 9.709, 12.139], [3.857, 1.163, 14.73], [6.032, 8.58, 16.182], [5.664, 3.255, 13.034]]}, "run_times": ["melt and quench of 2 cells with the learned potential PET-MAD, 64 runs (165 atoms): 2,120 to 9,281 s each on 4 vCPUs (AMD EPYC, Intel Xeon).", "r²SCAN relaxation, 128 runs (165 atoms): 113 to 1,138 s each on 16 vCPUs (AMD EPYC, Intel Xeon).", "HSE06 single point, 4 runs (165 atoms): 720 to 931 s each on 16 vCPUs (Intel Xeon)."]}